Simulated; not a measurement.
{"formula": "LiScPtAl", "space_group": "F-43m", "property": "orbital make-up of the electronic states", "method": {"name": "r²SCAN, with Löwdin's projections of the states", "program": "our DFT code", "known_error": "In our tests on 61 crystals, our DFT code and VASP agreed within 0.05 eV on a centre and 1 point on a share nine times in ten, but another choice of orbitals often changes a share by 10 to 60% of itself, and typically moves a centre by 0.1 eV, or by 0.3 for an early metal's d and 0.7 for a metal's p."}, "notes": ["Our DFT code projects the states on free atoms' orbitals, made orthogonal by Löwdin's method, and our own script averages over energy, so counts and shares are approximate.", "A shell's centre is the mean energy of the middle 80% of its filled states, over all its element's atoms, and its marks are the means around their 10% and 90% points. Its count includes its share of the bonds, so a formally empty shell has one too.", "Energies are from the Fermi level, and states are counted down to −12 eV, or −17 for Sc 3d and Al 3p. A shell may have gaps between its marks, so its centre is a mean and needn't be a level. Weight in a distant band can pull a mark far out, and the centre too.", "Densities of states are of both spins, and are converged to about 5%, except beside narrow peaks and in dips. Those at the Fermi level are averaged over about 0.1 eV, so beside a steep edge they take in its tail.", "The rest of the states lies in shells that aren't named, such as most elements' outer s, or in no orbital, as between the atoms. Most metals' empty p shells aren't projected on, so their neighbours' counts and shares take in part of that weight.", "The d shell of Sc is wide enough to take in part of the neighbours' states, so its weight in the filled states and at the Fermi level can be too high.", "These states are calculated without spin–orbit coupling, which would split Pt 5d."], "values": {"filled_shells": {"Sc 3d": {"electrons_per_atom": 1.9, "centre_eV": -2.09, "lower_mark_eV": -5.0, "upper_mark_eV": -0.1}, "Pt 5d": {"electrons_per_atom": 9.0, "centre_eV": -3.71, "lower_mark_eV": -4.6, "upper_mark_eV": -2.6}, "Al 3p": {"electrons_per_atom": 2.7, "centre_eV": -2.37, "lower_mark_eV": -5.0, "upper_mark_eV": -0.2}}, "states_at_the_fermi_level_per_eV_per_atom": 0.72, "mean_states_per_eV_per_atom_in_ranges_from_the_fermi_level": {"−1.5 to 0 eV": 0.5, "−0.3 to 0 eV": 0.79, "0 to 0.3 eV": 0.67, "0 to 1.5 eV": 0.17}, "shares_at_the_fermi_level_percent": {"Sc 3d": 47, "Al 3p": 32, "Pt 5d": 9, "the rest": 12}, "states_at_the_fermi_level_per_eV_per_atom_of_its_element": {"Sc 3d": 1.36, "Pt 5d": 0.27, "Al 3p": 0.91}}, "structure": {"cell": {"a": 6.318}, "sites": [["Li", "4a", 0, 0, 0], ["Sc", "4c", 0.25, 0.25, 0.25], ["Pt", "4b", 0.5, 0.5, 0.5], ["Al", "4d", 0.75, 0.75, 0.75]], "relaxed_in": "r²SCAN", "starting_structure": "a calculated one from the Open Quantum Materials Database"}, "ground_state": {"method": "r²SCAN", "program": "our DFT code", "energy_above_hull_meV_per_atom": 0, "magnetic_order": "none"}, "notes_on_the_results": {"notes": ["Within 1.5 eV of the Fermi level the density of states, per eV and atom and averaged over about 0.1 eV, is highest (0.80) at −0.20 eV. It stays above half of that from −0.78 to +0.33 eV. Unaveraged, it is under 0.002, as in a gap or a very light band, from about +0.48 to +1.63 eV."]}, "run_times": {"this_property": ["Our DFT code, r²SCAN single point with density of states (4 atoms, 10×10×10 k-mesh, 18×18×18 k-mesh for the density of states): 15 s on 4 vCPUs (Intel Xeon)."]}}